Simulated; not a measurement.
{"case": "C in place of Ge at the interface of PdGe(001) on Ge(111)", "method": "The results below are calculated by density functional theory, and not measured. Each follows the name of its functional. The learned potential PET-MAD relaxed 260 starting structures. From its lowest and undistorted sites, r²SCAN in our DFT code (PAW, 500 eV, Gaussian smearing of 0.1 eV) relaxed 23 to 0.02 eV/Å on a shifted 3×2 k-mesh, and gave the listed sites' values on 6×4. The slab has a dipole correction. Its two ends are held, at the distance that PET-MAD's relaxation or else the clean cell gave, unless r²SCAN's stress across it was over 0.3 GPa and so reset that. HSE06, also in our DFT code, ran on the whole cell at r²SCAN's structures. Its value is its difference from r²SCAN on 2×1, added to r²SCAN's. Taking that on 2×1 with another shift instead moves the energies and shifts that are given by up to 0.05 eV. For 5 of HSE06's sites our DFT code warned that a state with a gap or unpaired electrons might lie lower, which wasn't pursued. Band edges are the bulk crystal's in the same functional, placed in the cell by the potential at its atoms. A site has spin only where a moment is given. Nothing has spin–orbit coupling.", "check_against_measurements": "This method failed its check against measurements: r²SCAN missed 14 segregation and partition energies at silicides and germanides by 0.46 eV (root mean square), against 0.28 eV for guessing zero, though nearly all of those rest on one study each and about half weren't at equilibrium. Its shifts at the lowest site missed 22 measured changes in the effective barrier, mostly at unknown densities of dopant, by 0.26 eV, against 0.29 eV for guessing no change, and had the right sign for only 11 of the 15 that were 0.1 eV or more. No measurement tested the segregation energy from the semiconductor's interior, which site is lowest, the barriers themselves, or any value in HSE06 or at the lower density.", "numerical_checks": "In 24 cases at contacts, r²SCAN single points in VASP came within 0.08 eV of our DFT code's for one segregation energy each and any shift, and a finer k-mesh moved those by up to 0.04 eV. A longer search found no lower site for that energy but for a form of Se in Si that only a dense sheet can take. A slab thinner by a fifth moved four dopants' energies at one contact by up to 0.07 eV from the semiconductor's interior and 0.13 eV from the metal's.", "limits": "This is one ordered interface at 0 K, with one dopant atom in each cell. It has no steps, dislocations, vacancies, clusters or second phases, which can dominate a real sample, and nothing tests whether so much of the dopant would dissolve.", "interface": "Calculated figures here are r²SCAN's, unless another method is named. PdGe (MnP type, space group Pnma, with a = 5.78, b = 3.56 and c = 6.28 Å before straining) is laid with its (001) face on Ge(111), and its [1 0 0] direction along the semiconductor's [1 −1 0]. The semiconductor has r²SCAN's own lattice, and the contact is strained to fit it, by +4.2% along that direction and −2.3% across it. That leaves it under a mean tension of 1.7 GPa, which a relaxed film lacks. That stress lowers a dopant's energy inside the contact by about 0.05 eV for each 5 Å³ that it adds, and does the opposite for one that shrinks the crystal. This orientation was picked because it fits a small cell, and needn't be the one in which a real film grows. The Ge ends in a plane of 6 Ge. The next plane has 6 Ge, and the one over it 4 Pd. At the interface, 2 Ge lie off the contact's own sites, and are counted with it. The bonds from the semiconductor to the contact, up to 1.2 times the sum of the covalent radii, are 6 Ge–Ge of 2.43 to 2.52 Å. The slab has 30 Å of the semiconductor under 15 Å of the contact. The contact's far face is held on the strained crystal's sites, and is bare. Hydrogen closes every bond of the semiconductor's far face. The learned potential PET-MAD searched over where each crystal ends and how the two lie, with single atoms of Pd and Ge added or removed, and r²SCAN relaxed 10 of its lowest structures. The lowest of those was taken. Short anneals with that potential then found no lower arrangement of the same atoms. The search may have missed a lower structure, and kept only abrupt ones, so any mixing or further reaction of the two crystals is left out. The structure wasn't compared with a measured one.", "definitions": "The segregation energy is that of the cell with C on the lowest site found at the interface, less that with it on the lowest found in one side's interior, both in place of Ge. It is negative where the dopant prefers the interface, which reaches from about 4.8 Å under the boundary to 4.1 Å over it. The boundary is the height at which Ge, below, meets PdGe. The energies in sites count from that lowest site at the interface. Every cell is neutral and has one dopant, so in an interior too the dopants form a sheet. Its carriers can pass to the other side, 1 to 2 nm away, so that reference isn't a bulk crystal's at a set Fermi level. The shift is the doped cell's barrier for electrons less the clean cell's, from the electrostatic potential at the deep atoms of each side, so that it includes any band bending in the first 1 to 2 nm. The barrier for holes changes by as much the other way. A barrier lies between the Fermi level and a band edge of bulk Ge, and is negative where the Fermi level is in that band. C was also tried in place of Pd or as an interstitial, with DFT only where the potential put that near the lowest. Sites that replace different atoms are compared at the chemical potentials that the crystals Ge and PdGe set.", "warnings": ["HSE06 had a coarse k-mesh here, on which other contacts' shifts were up to about 0.1 eV off.", "There is no value at a lower density, so how far the results are from a lone dopant's is untested.", "Some of these results are doubtful; see the notes after them."], "dopant_density_in_1e14_per_cm2": 1.2, "segregation_energy_eV": {"from the interior of Ge": {"r2SCAN": -0.56, "HSE06": -0.54}, "from the interior of PdGe": {"r2SCAN": -2.03, "HSE06": -2.49}}, "electron_barrier_shift_eV": {"r2SCAN": 0.12, "HSE06": 0.13}, "lowest_site_at_the_interface": {"relaxed_in": "r2SCAN", "place": "the first atomic layer of Ge", "sort": "in place of Ge", "height_over_the_boundary_A": -1.5, "neighbours": "4 Ge at 2.03 to 2.08 Å", "replaces_atom": 110, "largest_move_of_another_atom_A": 0.9}, "partition_energy_eV": {"inside PdGe less inside Ge": {"r2SCAN": 1.46, "HSE06": 1.95}}, "barriers_eV": {"r2SCAN": {"clean": {"for electrons": 0.23, "for holes": 0.12}, "doped": {"for electrons": 0.35, "for holes": 0.0}}, "HSE06": {"clean": {"for electrons": 0.46, "for holes": 0.29}, "doped": {"for electrons": 0.59, "for holes": 0.16}}}, "over_all_sorts_of_site_in_r2SCAN": {"lowest_sort": {"at the interface": "in place of Ge", "inside Ge": "in place of Ge", "inside PdGe": "in place of Pd"}, "segregation_energy_eV": {"from the interior of Ge": -0.56, "from the interior of PdGe": -1.08}, "electron_barrier_shift_eV": 0.12}, "sites": [{"relaxed_in": "r2SCAN", "place": "the interior of Ge", "sort": "in place of Ge", "height_over_the_boundary_A": -15.1, "neighbours": "4 Ge at 2.09 to 2.12 Å", "replaces_atom": 47, "counts_as_the_interface": false, "energy_eV": {"r2SCAN": 0.56, "HSE06": 0.54}}, {"relaxed_in": "r2SCAN", "place": "the sixth atomic layer of Ge", "sort": "in place of Ge", "height_over_the_boundary_A": -8.6, "neighbours": "4 Ge at 2.09 to 2.12 Å", "replaces_atom": 81, "counts_as_the_interface": false, "energy_eV": {"r2SCAN": 0.52}}, {"relaxed_in": "r2SCAN", "place": "the third atomic layer of Ge", "sort": "in place of Ge", "height_over_the_boundary_A": -4.6, "neighbours": "4 Ge at 2.06 to 2.10 Å", "replaces_atom": 104, "counts_as_the_interface": true, "energy_eV": {"r2SCAN": 0.31, "HSE06": 0.24}, "electron_barrier_shift_eV": {"r2SCAN": 0.0, "HSE06": 0.0}}, {"relaxed_in": "r2SCAN", "place": "the second atomic layer of Ge", "sort": "in place of Ge", "height_over_the_boundary_A": -2.1, "neighbours": "4 Ge at 2.04 to 2.11 Å", "replaces_atom": 105, "counts_as_the_interface": true, "energy_eV": {"r2SCAN": 0.12}, "electron_barrier_shift_eV": {"r2SCAN": 0.03}}, {"relaxed_in": "r2SCAN", "place": "the first atomic layer of Ge", "sort": "in place of Ge", "height_over_the_boundary_A": -1.5, "neighbours": "4 Ge at 2.03 to 2.08 Å", "replaces_atom": 110, "largest_move_of_another_atom_A": 0.9, "counts_as_the_interface": true, "energy_eV": {"r2SCAN": 0.0, "HSE06": 0.0}, "electron_barrier_shift_eV": {"r2SCAN": 0.12, "HSE06": 0.13}}, {"relaxed_in": "r2SCAN", "place": "the first atomic layer of Ge", "sort": "in place of Ge", "height_over_the_boundary_A": -1.3, "neighbours": "4 Ge at 2.05 to 2.11 Å", "replaces_atom": 118, "counts_as_the_interface": true, "energy_eV": {"r2SCAN": 0.12, "HSE06": 0.07}, "electron_barrier_shift_eV": {"r2SCAN": 0.01, "HSE06": 0.02}}, {"relaxed_in": "r2SCAN", "place": "the interior of PdGe", "sort": "in place of Ge", "height_over_the_boundary_A": 7.4, "neighbours": "3 Pd at 1.99 to 2.14 Å and 1 Ge at 2.20 Å", "replaces_atom": 156, "moved_off_that_site_A": 0.7, "largest_move_of_another_atom_A": 0.9, "counts_as_the_interface": false, "energy_eV": {"r2SCAN": 2.13}}, {"relaxed_in": "r2SCAN", "place": "the interior of PdGe", "sort": "in place of Ge", "height_over_the_boundary_A": 7.9, "neighbours": "5 Pd at 2.04 to 2.28 Å", "replaces_atom": 156, "moved_off_that_site_A": 0.5, "counts_as_the_interface": false, "energy_eV": {"r2SCAN": 2.03, "HSE06": 2.49}}, {"relaxed_in": "r2SCAN", "place": "the interior of PdGe", "sort": "in place of Pd", "height_over_the_boundary_A": 8.6, "neighbours": "3 Ge at 1.95 Å and 1 Pd at 2.14 Å", "replaces_atom": 168, "moved_off_that_site_A": 1.3, "counts_as_the_interface": false, "energy_eV": {"r2SCAN": 1.08}}], "change_in_an_electrons_potential_energy": {"about": "In r²SCAN, with the dopant on that lowest site: the median over the other atoms in slices of 4 Å, against the deep atoms of Ge.", "height_over_the_boundary_A": [-30, -26, -21, -18, -15, -10, -6, -2, 2, 6, 10, 14], "eV": [0.0, 0.0, 0.0, 0.0, 0.0, 0.01, 0.02, -0.07, 0.0, -0.1, -0.11, -0.12]}, "structures": {"about": "Cartesian positions in Å, both relaxed in r²SCAN. The doped one has the lowest site at the interface, and began from PET-MAD's relaxed structure. Atoms count from 1.", "cell": [[0.0, 6.9508, 0.0], [-12.0391, 0.0, 0.0], [0.0, 0.0, 61.9986]], "boundary_z": 39.52, "held_atoms": [1, 2, 7, 8, 13, 14, 19, 20, 25, 26, 31, 32, 37, 38, 39, 40, 41, 42, 160, 161, 163, 166, 174, 175, 177, 180, 188, 189, 191, 194, 202, 203, 205, 208], "clean": ["Ge -2.014 3.483 8.041", "Ge -0.007 4.641 8.821", "Ge -0.005 4.642 11.269", "Ge -10.038 5.800 12.089", "Ge -10.036 5.800 14.545", "Ge -8.030 0.006 15.365", "Ge -4.020 0.008 8.041", "Ge -2.014 1.166 8.821", "Ge -2.012 1.167 11.270", "Ge -0.005 2.324 12.089", "Ge -0.004 2.324 14.545", "Ge -10.036 3.482 15.365", "Ge -10.040 3.483 8.041", "Ge -8.033 4.641 8.821", "Ge -8.031 4.642 11.269", "Ge -6.025 5.800 12.089", "Ge -6.023 5.800 14.545", "Ge -4.017 0.006 15.365", "Ge -0.007 0.008 8.041", "Ge -10.040 1.166 8.821", "Ge -10.038 1.167 11.269", "Ge -8.031 2.324 12.089", "Ge -8.030 2.324 14.545", "Ge -6.023 3.482 15.365", "Ge -6.027 3.483 8.041", "Ge -4.020 4.642 8.821", "Ge -4.018 4.642 11.269", "Ge -2.012 5.800 12.089", "Ge -2.010 5.800 14.545", "Ge -0.004 0.006 15.365", "Ge -8.033 0.007 8.041", "Ge -6.027 1.166 8.821", "Ge -6.025 1.167 11.269", "Ge -4.018 2.324 12.089", "Ge -4.017 2.324 14.545", "Ge -2.010 3.482 15.365", "H -2.014 3.483 6.500", "H -4.020 0.008 6.500", "H -10.039 3.483 6.500", "H -0.007 0.008 6.500", "H -6.027 3.483 6.500", "H -8.033 0.007 6.500", "Ge -8.028 0.006 17.822", "Ge -6.021 1.164 18.643", "Ge -6.020 1.164 21.101", "Ge -4.014 2.322 21.922", "Ge -4.012 2.322 24.380", "Ge -2.004 3.479 25.197", "Ge -2.002 3.479 27.654", "Ge 0.004 4.634 28.481", "Ge 0.005 4.631 30.941", "Ge -10.038 5.798 31.770", "Ge -10.035 3.482 17.822", "Ge -8.028 4.639 18.643", "Ge -8.027 4.640 21.101", "Ge -6.019 5.796 21.921", "Ge -6.018 5.796 24.379", "Ge -4.011 0.004 25.200", "Ge -4.010 0.004 27.658", "Ge -2.006 1.165 28.481", "Ge -2.007 1.168 30.941", "Ge 0.013 2.306 31.756", "Ge -4.015 0.006 17.822", "Ge -2.009 1.164 18.643", "Ge -2.007 1.164 21.101", "Ge 0.000 2.321 21.921", "Ge 0.002 2.321 24.379", "Ge -10.031 3.479 25.200", "Ge -10.029 3.479 27.658", "Ge -8.026 4.641 28.481", "Ge -8.027 4.643 30.941", "Ge -6.006 5.782 31.756", "Ge -6.022 3.482 17.823", "Ge -4.015 4.639 18.642", "Ge -4.013 4.639 21.100", "Ge -2.007 5.797 21.920", "Ge -2.005 5.797 24.378", "Ge 0.000 0.003 25.202", "Ge 0.001 0.003 27.662", "Ge -10.027 1.159 28.473", "Ge -10.024 1.157 30.930", "Ge -8.020 2.324 31.745", "Ge -0.002 0.006 17.823", "Ge -10.034 1.164 18.642", "Ge -10.033 1.164 21.100", "Ge -8.026 2.322 21.920", "Ge -8.025 2.322 24.378", "Ge -6.019 3.479 25.202", "Ge -6.019 3.478 27.662", "Ge -4.008 4.635 28.473", "Ge -4.005 4.633 30.930", "Ge -2.001 5.800 31.745", "Ge -2.008 3.482 17.822", "Ge -0.002 4.639 18.643", "Ge 0.000 4.639 21.101", "Ge -10.033 5.797 21.922", "Ge -10.032 5.797 24.380", "Ge -8.024 0.004 25.197", "Ge -8.021 0.004 27.654", "Ge -6.016 1.159 28.481", "Ge -6.014 1.156 30.941", "Ge -4.019 2.323 31.770", "Ge -10.044 5.800 34.237", "Ge -8.002 0.001 34.972", "Ge -7.972 0.006 37.406", "Ge -6.016 1.117 38.404", "Ge -12.019 2.297 34.216", "Ge -10.020 3.476 35.035", "Ge -10.028 3.510 37.502", "Ge -8.069 4.721 38.389", "Ge -5.999 5.772 34.216", "Ge -4.001 0.001 35.035", "Ge -4.008 0.034 37.502", "Ge -2.049 1.245 38.389", "Ge -8.020 2.326 34.199", "Ge -6.042 3.467 35.100", "Ge -6.059 3.470 37.604", "Ge -3.971 4.622 38.174", "Ge -2.001 5.801 34.199", "Ge -0.023 -0.009 35.100", "Ge -0.039 -0.006 37.604", "Ge -9.991 1.147 38.174", "Ge -4.024 2.325 34.237", "Ge -1.983 3.477 34.972", "Ge -1.953 3.481 37.406", "Ge 0.004 4.593 38.404", "Pd -9.516 3.121 41.665", "Pd -7.870 0.491 42.195", "Ge -11.780 4.125 40.841", "Ge -10.158 1.315 43.276", "Pd -0.222 4.978 44.608", "Ge -9.840 4.219 43.993", "Pd -6.009 5.166 41.631", "Pd -4.597 2.411 42.196", "Ge -8.404 5.219 40.841", "Ge -7.149 3.073 42.799", "Pd -9.184 6.589 44.766", "Ge -6.809 5.960 43.988", "Pd 0.010 1.691 41.631", "Pd -10.616 5.886 42.196", "Ge -2.385 1.743 40.841", "Ge -9.845 0.797 40.574", "Ge -1.129 6.548 42.799", "Pd -3.165 3.113 44.766", "Ge -0.790 2.484 43.988", "Pd -3.496 6.597 41.665", "Pd -1.851 3.966 42.195", "Ge -5.760 0.649 40.841", "Ge -3.826 4.272 40.574", "Ge -4.138 4.790 43.276", "Pd -6.241 1.503 44.608", "Ge -3.820 0.743 43.993", "Pd -9.246 3.227 47.820", "Pd -7.772 0.627 48.549", "Pd -10.771 2.369 45.487", "Ge -11.709 4.006 47.106", "Ge -8.276 1.598 46.153", "Ge -10.190 1.365 49.270", "Pd -0.208 4.934 50.957", "Pd -9.267 3.209 54.044", "Pd -7.762 0.603 54.763", "Pd -10.760 2.326 51.637", "Ge -11.702 3.952 53.309", "Ge -9.830 4.197 50.207", "Ge -8.318 1.592 52.444", "Ge -10.197 1.346 55.499", "Pd -6.258 4.959 47.825", "Pd -4.731 2.373 48.552", "Pd -7.732 4.061 45.392", "Ge -8.663 5.679 47.114", "Ge -5.317 3.310 46.161", "Ge -7.171 3.092 49.279", "Pd -9.252 6.681 50.957", "Pd -6.257 4.947 54.044", "Pd -4.752 2.340 54.763", "Pd -7.749 4.072 51.629", "Ge -8.692 5.690 53.309", "Ge -6.825 5.946 50.207", "Ge -5.311 3.329 52.445", "Ge -7.188 3.083 55.499", "Pd -0.239 1.483 47.824", "Pd -10.751 5.848 48.552", "Pd -1.713 0.586 45.392", "Ge -2.644 2.203 47.114", "Ge -11.337 6.785 46.161", "Ge -1.151 6.567 49.279", "Pd -3.232 3.205 50.957", "Pd -0.237 1.471 54.044", "Pd -10.772 5.816 54.763", "Pd -1.729 0.596 51.629", "Ge -2.673 2.215 53.309", "Ge -0.805 2.470 50.207", "Ge -11.331 6.804 52.445", "Ge -1.168 6.559 55.499", "Pd -3.227 6.702 47.820", "Pd -1.753 4.102 48.549", "Pd -4.751 5.844 45.487", "Ge -5.689 0.531 47.106", "Ge -2.257 5.074 46.153", "Ge -4.170 4.841 49.270", "Pd -6.227 1.458 50.957", "Pd -3.247 6.685 54.044", "Pd -1.742 4.078 54.763", "Pd -4.740 5.801 51.637", "Ge -5.683 0.477 53.309", "Ge -3.811 0.721 50.207", "Ge -2.298 5.068 52.444", "Ge -4.178 4.821 55.499"], "doped": ["Ge -2.014 3.483 8.141", "Ge -0.007 4.641 8.921", "Ge 0.002 4.631 11.368", "Ge -10.029 5.787 12.187", "Ge -10.021 5.779 14.642", "Ge -8.014 -0.016 15.461", "Ge -4.020 0.008 8.141", "Ge -2.014 1.166 8.921", "Ge -2.004 1.156 11.368", "Ge 0.003 2.312 12.187", "Ge 0.011 2.303 14.642", "Ge -10.020 3.459 15.461", "Ge -10.040 3.483 8.141", "Ge -8.033 4.641 8.921", "Ge -8.024 4.631 11.368", "Ge -6.016 5.788 12.187", "Ge -6.008 5.779 14.642", "Ge -4.001 -0.016 15.461", "Ge -0.007 0.008 8.141", "Ge -10.040 1.166 8.921", "Ge -10.030 1.156 11.368", "Ge -8.023 2.312 12.187", "Ge -8.015 2.303 14.642", "Ge -6.008 3.459 15.461", "Ge -6.027 3.483 8.141", "Ge -4.020 4.642 8.921", "Ge -4.011 4.632 11.368", "Ge -2.003 5.788 12.187", "Ge -1.995 5.779 14.642", "Ge 0.012 -0.016 15.461", "Ge -8.033 0.007 8.141", "Ge -6.027 1.166 8.921", "Ge -6.017 1.156 11.368", "Ge -4.010 2.312 12.187", "Ge -4.002 2.303 14.642", "Ge -1.994 3.460 15.461", "H -2.014 3.483 6.600", "H -4.020 0.008 6.600", "H -10.039 3.483 6.600", "H -0.007 0.008 6.600", "H -6.027 3.483 6.600", "H -8.033 0.007 6.600", "Ge -8.006 -0.025 17.918", "Ge -5.999 1.131 18.737", "Ge -5.991 1.123 21.194", "Ge -3.984 2.279 22.013", "Ge -3.976 2.270 24.471", "Ge -1.967 3.425 25.285", "Ge -1.957 3.415 27.740", "Ge 0.045 4.569 28.568", "Ge 0.049 4.557 31.026", "Ge -9.996 5.720 31.845", "Ge -10.012 3.451 17.918", "Ge -8.005 4.607 18.738", "Ge -7.997 4.598 21.196", "Ge -5.989 5.754 22.014", "Ge -5.980 5.746 24.471", "Ge -3.971 -0.049 25.290", "Ge -3.959 -0.058 27.748", "Ge -1.957 1.103 28.576", "Ge -1.946 1.101 31.038", "Ge 0.073 2.240 31.861", "Ge -3.993 -0.025 17.918", "Ge -1.986 1.132 18.737", "Ge -1.978 1.123 21.194", "Ge 0.031 2.278 22.013", "Ge 0.039 2.268 24.470", "Ge -9.994 3.427 25.290", "Ge -9.987 3.417 27.748", "Ge -7.982 4.573 28.575", "Ge -7.977 4.561 31.037", "Ge -5.950 5.714 31.820", "Ge -6.000 3.451 17.918", "Ge -3.992 4.607 18.736", "Ge -3.984 4.598 21.193", "Ge -1.976 5.754 22.011", "Ge -1.968 5.744 24.467", "Ge 0.037 -0.051 25.291", "Ge 0.043 -0.061 27.749", "Ge -9.986 1.095 28.557", "Ge -9.980 1.081 31.009", "Ge -7.969 2.227 31.819", "Ge 0.020 -0.025 17.918", "Ge -10.011 1.131 18.737", "Ge -10.003 1.123 21.194", "Ge -7.995 2.279 22.015", "Ge -7.987 2.270 24.473", "Ge -5.980 3.428 25.294", "Ge -5.972 3.421 27.753", "Ge -3.957 4.573 28.564", "Ge -3.942 4.565 31.021", "Ge -1.942 5.735 31.854", "Ge -1.986 3.451 17.917", "Ge 0.022 4.607 18.737", "Ge 0.030 4.598 21.194", "Ge -10.002 5.754 22.014", "Ge -9.995 5.746 24.472", "Ge -7.985 -0.050 25.291", "Ge -7.976 -0.060 27.748", "Ge -5.965 1.098 28.561", "Ge -5.953 1.087 31.016", "Ge -3.959 2.254 31.859", "Ge -9.998 5.705 34.305", "Ge -7.959 -0.132 35.056", "Ge -7.971 -0.425 37.491", "Ge -6.117 1.017 38.395", "Ge -11.942 2.226 34.327", "Ge -9.924 3.387 35.126", "Ge -9.664 3.493 37.590", "C -7.950 4.532 38.100", "Ge -5.943 5.694 34.269", "Ge -3.950 -0.073 35.120", "Ge -4.000 0.025 37.589", "Ge -2.004 1.209 38.485", "Ge -7.962 2.205 34.269", "Ge -5.995 3.384 35.121", "Ge -6.265 3.476 37.587", "Ge -4.026 4.577 38.204", "Ge -1.927 5.739 34.316", "Ge 0.058 -0.067 35.227", "Ge 0.099 0.006 37.745", "Ge -9.792 1.049 38.453", "Ge -3.954 2.251 34.326", "Ge -1.912 3.407 35.076", "Ge -1.878 3.471 37.512", "Ge 0.213 4.561 38.456", "Pd -9.371 3.106 41.610", "Pd -7.764 0.700 42.391", "Ge -11.563 4.107 40.883", "Ge -10.155 1.350 43.129", "Pd -0.295 5.006 44.676", "Ge -9.854 4.256 43.893", "Pd -6.063 5.071 41.604", "Pd -4.733 2.302 42.236", "Ge -8.111 4.743 40.113", "Ge -7.166 3.139 42.900", "Pd -9.237 6.662 44.755", "Ge -6.855 5.950 43.963", "Pd -0.128 1.735 41.712", "Pd -10.918 5.988 42.389", "Ge -2.501 1.876 40.904", "Ge -9.360 -0.090 40.627", "Ge -1.265 6.626 42.866", "Pd -3.199 3.128 44.774", "Ge -0.816 2.550 43.992", "Pd -3.542 6.596 41.641", "Pd -1.792 4.111 42.231", "Ge -5.878 0.508 40.811", "Ge -3.882 4.182 40.601", "Ge -4.185 4.755 43.246", "Pd -6.242 1.530 44.706", "Ge -3.861 0.736 44.013", "Pd -9.292 3.243 47.813", "Pd -7.790 0.638 48.554", "Pd -10.762 2.384 45.421", "Ge -11.726 4.017 47.075", "Ge -8.323 1.622 46.159", "Ge -10.207 1.372 49.271", "Pd -0.223 4.946 50.961", "Pd -9.267 3.209 54.044", "Pd -7.762 0.603 54.763", "Pd -10.769 2.330 51.632", "Ge -11.702 3.952 53.309", "Ge -9.848 4.208 50.202", "Ge -8.326 1.592 52.451", "Ge -10.197 1.346 55.499", "Pd -6.287 4.990 47.838", "Pd -4.761 2.381 48.583", "Pd -7.770 4.077 45.410", "Ge -8.707 5.703 47.100", "Ge -5.332 3.343 46.198", "Ge -7.203 3.104 49.275", "Pd -9.261 6.692 50.963", "Pd -6.257 4.947 54.044", "Pd -4.752 2.340 54.763", "Pd -7.765 4.069 51.626", "Ge -8.692 5.690 53.309", "Ge -6.841 5.949 50.213", "Ge -5.317 3.327 52.446", "Ge -7.187 3.083 55.499", "Pd -0.248 1.520 47.806", "Pd -10.786 5.861 48.558", "Pd -1.740 0.622 45.381", "Ge -2.675 2.227 47.132", "Ge -11.354 6.826 46.154", "Ge -1.165 6.589 49.269", "Pd -3.236 3.208 50.962", "Pd -0.237 1.471 54.044", "Pd -10.772 5.816 54.763", "Pd -1.730 0.602 51.626", "Ge -2.673 2.215 53.309", "Ge -0.811 2.478 50.203", "Ge -11.335 6.803 52.448", "Ge -1.168 6.559 55.499", "Pd -3.262 6.723 47.823", "Pd -1.756 4.123 48.562", "Pd -4.792 5.837 45.479", "Ge -5.705 0.544 47.110", "Ge -2.313 5.089 46.180", "Ge -4.184 4.847 49.280", "Pd -6.257 1.466 50.963", "Pd -3.247 6.685 54.044", "Pd -1.742 4.078 54.763", "Pd -4.751 5.803 51.637", "Ge -5.683 0.477 53.309", "Ge -3.825 0.731 50.222", "Ge -2.304 5.071 52.444", "Ge -4.178 4.821 55.499"]}, "notes_on_the_results": {"warnings": ["In r²SCAN the Fermi level of the doped cell lies at or past a band edge of Ge. Carriers then limit the shift, which depends on the method's gap and the slab's thickness.", "Inside PdGe, r²SCAN puts C 0.95 eV lower in place of Pd, so the main value from there isn't counted from its lowest site."]}, "run_times": ["r²SCAN relaxation in our DFT code (208 atoms): 1,014 s on 16 vCPUs (AMD EPYC).", "search of the dopant's sites with the learned potential PET-MAD (208 atoms): 856 s on 16 vCPUs (AMD EPYC).", "r²SCAN relaxation in our DFT code, 26 runs (208 to 209 atoms): 443 to 928 s each on 32 vCPUs (AMD EPYC).", "r²SCAN single point in our DFT code, 14 runs (2 to 208 atoms): 5 to 217 s each on 16 vCPUs (AMD EPYC).", "r²SCAN single point in our DFT code, 13 runs (208 atoms): 249 to 484 s each on 32 vCPUs (AMD EPYC).", "HSE06 single point in our DFT code, 12 runs (208 atoms): 276 to 450 s each on 32 vCPUs (AMD EPYC).", "r²SCAN band edges of a bulk crystal in our DFT code, 2 runs (2 atoms): 6 to 7 s each on 16 vCPUs (AMD EPYC).", "HSE06 band edges of a bulk crystal in our DFT code (2 atoms): 9 s on 16 vCPUs (AMD EPYC)."]}